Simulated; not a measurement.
{"step": "Rh(EtCp)(cod)* → Rh(cyclo[C(CHCH3)CHCHCHCH])(cod)* + H*", "covered_by": "NH*, 14 in the cell, or 7.9 a nm²", "abbreviations": {"EtCp": "ethylcyclopentadienyl, C7H9", "cod": "1,5-cyclooctadiene, C8H12"}, "face": "Rh(211)", "about": "Part of a network of reactions for the thermal atomic layer deposition of Rh on itself. The slab was cut from the crystal at rev-vdW-DF2's lattice (a = 3.811 Å), and is 8.4 Å thick, with its lowest 50% of atoms held. It has (111) terraces three atoms wide, between (100) steps. In rev-vdW-DF2's tests of this slab with Cl, CO and an adatom, a finer k-mesh than the energies' moved an energy of adsorption by up to 0.02 eV (1.3%), a wider cell (where the site was the same) by 0.006 eV (0.4%), and more held layers by 0.03 eV (1.7%), where the percentages are of those energies' mean size. The clean slab has no moment in rev-vdW-DF2, but r²SCAN+rVV10 has a magnetic state that is 2 meV an atom lower, which isn't used.", "method": "Plane-wave PAW DFT in our DFT code. rev-vdW-DF2 made the structures and vibrations, from starts that learned potentials proposed, and r²SCAN+rVV10, optB88-vdW and RPBE are single points on those structures. optB88-vdW is close kin to rev-vdW-DF2, so their agreement shows little. RPBE has no dispersion, so it binds large fragments too weakly, to the slab and to each other. A star marks what is adsorbed. Energies are electronic, with no zero-point energy unless they say so. PET-MAD ran with D3 dispersion. The slab is Rh120, with its lowest 60 atoms held, in a cell of 1.78 nm² by 30 Å, with a dipole correction. Its k-mesh is 2×2 shifted for structures and 2×2 shifted for energies, which are extrapolated from a Gaussian smearing of 0.2 eV. Each energy had a search for lower electronic states. rev-vdW-DF2's also tested for a magnet, and the other methods have spin only where it found one. In a bond or a structure the slab's atoms are marked (s) and the layer's (l), and z is from the slab's highest atom under the layer alone. Atoms count as bonded within 1.22 times the sum of their covalent radii plus 0.1 Å, and hollows of different stacking aren't told apart. Wavenumbers are with the slab held still, so by the reduced mass the stretch of a bond to one of its atoms is too low, by up to about half where that atom is much the lighter. The layer is held still too, so the stretch of a heavy atom's bond to one of its light atoms can be several times too low. The layer's copies are spectators, and whatever the equation names is added to them. Every structure has that same count, which stay whole on the slab but are arranged anew, and its energy is taken against the layer alone, as its own search arranged it, which needn't be the lowest way. What is added can squeeze the spectators into the rest of a small cell, which can cost more than on a wide face at this coverage. Only a metal atom that is added, bare or in a complex, may bond to spectators, and not if one of its ligands is their like. Any other bond to one counts as another species, and so as another step. Whether such a layer would form, or last at a process's temperature, isn't tested here. Each reactant and product is at its lowest found, in a cell of its own with the whole layer. But Rh(EtCp)(cod)* was sought by landing the free molecule, so a lower form may lie behind a barrier. A path may pass through such a form, and the values still count from the given one.", "the_layer_alone_in_rev-vdW-DF2": {"copies_by_their_bonds": {"N to 3 Rh": 10, "N to 4 Rh": 4}}, "search": "The learned potential PET-MAD began 18 scans and 40 guesses with the bonds half made, tried tops in 112 further arrangements of the spectators, and refined the lowest. DFT tried 2 of its lowest paths, and a lower one may exist. Moves between sites, of the spectators too, are taken to be faster than the step.", "known_errors": ["Against 15 barriers of small molecules on Ru, Rh, Ir and NiAl, derived from measurements (three are those of functionals that match molecular beams, one of them RPBE), the mean absolute error was 0.41 eV (46% of the mean size) in rev-vdW-DF2, 0.50 (55%) in r²SCAN+rVV10, 0.35 (39%) in optB88-vdW and 0.16 (18%) in RPBE. On average rev-vdW-DF2 put the 7 from the gas 0.56 eV (77%) too low, the 5 splittings on the surface 0.29 eV (31%) too low and the 3 recombinations 0.28 eV (22%) too high. In rev-vdW-DF2, 29 differences between them of over 0.2 eV (0.87 on average) were 58% off, and 86% had the right sign. So rev-vdW-DF2 missed our pass mark (0.2 eV and 25%, with differences under 50% off and 85% right in sign). RPBE met it. Trends between faces are barely tested. No measured case had a halogen, a precursor or a large ligand, or was on Mo or a silicide.", "In all 26 whole reactions that were checked against tabulated enthalpies (of metal halides, carbonyls and RuO₄), all four methods put the way from the gaseous precursor to the film too far uphill, by a mean 1.6 to 1.9 eV a molecule (47% to 57% of the mean size). Their spread doesn't show this error, and how it's shared among the steps is unknown.", "That check is of clean faces. Among spectators only two values were checked, water's binding among O on Ru and CO's barrier to burning among O on Rh (with 0.44 of a layer, against the measured 0.5), and the mean absolute error was 0.18 eV (20% of the mean size) in rev-vdW-DF2, 0.33 (37%) in r²SCAN+rVV10, 0.18 (21%) in optB88-vdW and 0.27 (30%) in RPBE. These are too few for a pass.", "A lower arrangement may exist. A fragment that is no step's reactant has seldom had such a start.", "Of 161 random states and tops on covered faces, a search twice as long from another seed found one lower by over 0.1 eV for 29 (18%), by 1.12 eV at most, and only a higher one for 25. It found one for 1 of the 2 that had none.", "In 14 random cases with no spin in the narrower cells, VASP's r²SCAN+rVV10 gave the saddles' heights over their two ends within 0.008 eV of this program's on average (1.0% of their mean size), and 0.04 eV at worst."], "outcome": "The top is a saddle that was converged on DFT's forces, with a negative curvature along its mode. DFT relaxations from its two sides gave the structures before and after it. Those could stop at 0.05 eV/Å, so either may be a shelf and no true minimum.", "top_above_the_reactants_eV": {"covered": {"rev-vdW-DF2": 0.75, "r²SCAN+rVV10": 0.78, "optB88-vdW": 0.84}, "clean": {"rev-vdW-DF2": 0.51, "r²SCAN+rVV10": 0.46, "optB88-vdW": 0.58, "RPBE": 0.72}}, "top_above_the_free_molecule_eV": {"covered": {"rev-vdW-DF2": -0.21, "r²SCAN+rVV10": -0.48, "optB88-vdW": -0.32, "RPBE": 1.2, "range": "1.68 eV, 304% of their mean size (0.27 eV without RPBE)", "signs": "differ, but only by RPBE's"}, "clean": {"rev-vdW-DF2": -2.74, "r²SCAN+rVV10": -3.43, "optB88-vdW": -2.58, "RPBE": 1.03}}, "rise_of_the_top_from_the_clean_face_eV": {"rev-vdW-DF2": 2.52, "r²SCAN+rVV10": 2.95, "optB88-vdW": 2.26, "RPBE": 0.17, "range": "2.78 eV, 141% of their mean size (0.69 eV without RPBE)", "signs": "agree"}, "rates": {"about": "By transition-state theory, at kT/h over the highest in free energy of the top and the two sides, with no tunnelling, diffusion or count of equivalent paths. Where two fragments meet, a constant is per site, and is to be multiplied by both coverages. The adsorbate's atoms vibrate harmonically on a rigid slab, with imaginary modes and those under 50 cm⁻¹ raised to that, which understates the entropy of what is loosely bound. They leave out the layer's own vibrations and the entropy of its arrangements. The products apart have no energy here, so no rise to them is counted.", "°C": [200, 300, 400], "forward": {"rev-vdW-DF2_zero_point_change_to_the_top_eV": -0.16, "rev-vdW-DF2_prefactor_over_the_top_at_300_°C_per_s": "1.8e+12", "log10_rate_constant_per_s": {"rev-vdW-DF2": [5.9, 7.0, 7.8], "r²SCAN+rVV10": [5.6, 6.8, 7.7], "optB88-vdW": [5.0, 6.3, 7.2], "RPBE": [7.6, 8.4, 9.0], "range": [2.6, 2.1, 1.8], "range_without_RPBE": [0.9, 0.7, 0.6]}}, "from_the_gas": {"about": "Of an ideal gas that is trapped at every collision, and then either leaves or takes this step, on 15 sites a nm². It assumes a free way to where the path begins, which may be a ready hole in the layer, so the real chance may be orders of magnitude lower.", "collisions_per_site_and_s_at_10_Pa": [4600.0, 4200.0, 3900.0], "log10_chance_per_collision_if_the_way_in_is_free": {"rev-vdW-DF2": [-2.7, -3.2, -3.5], "r²SCAN+rVV10": [-0.3, -0.9, -1.5], "optB88-vdW": [-1.6, -2.2, -2.6], "RPBE": [-17.7, -15.6, -14.0], "range": [17.4, 14.7, 12.5], "range_without_RPBE": [2.4, 2.3, 2.0]}}}, "in_rev-vdW-DF2": {"apart": {"Rh(EtCp)(cod)*": "no bond to the slab"}, "along_the_path": {"before": {"eV_against_the_top_on_the_structures_mesh": -0.8, "parting_C6–H8_Å": 1.11, "bonded": "no bond to the slab"}, "top": {"eV_against_the_top_on_the_structures_mesh": 0.0, "parting_C6–H8_Å": 1.54, "bonded": "C to 1 Rh; H to 2 Rh"}, "after": {"eV_against_the_top_on_the_structures_mesh": -0.56, "parting_C6–H8_Å": 2.49, "bonded": "C to 1 Rh; H to 2 Rh"}}, "at_the_top": {"bonds_to_the_slab_Å": {"C6–Rh(s)": [2.37], "H8–Rh(s)": [1.72, 1.97]}, "own_bonds_Å": {"C2–C6": 1.52, "Rh1–C9": 2.31, "C6–C9": 1.48, "Rh1–C10": 2.21, "C9–C10": 1.45, "Rh1–C12": 2.27, "C10–C12": 1.44, "Rh1–C14": 2.28, "C12–C14": 1.42, "Rh1–C16": 2.29, "C9–C16": 1.43, "C14–C16": 1.44, "Rh1–C18": 2.11, "Rh1–C20": 2.12, "C18–C20": 1.43, "C20–C22": 1.52, "C22–C25": 1.54, "Rh1–C28": 2.12, "C25–C28": 1.52, "Rh1–C30": 2.13, "C28–C30": 1.43, "C30–C32": 1.53, "C18–C35": 1.52, "C32–C35": 1.54}, "bader_charge_e": -0.07, "bader_charges_e": {"Rh1": 0.49, "C2": 0.04, "C6": -0.06, "C9": -0.04, "C10": -0.13, "C12": -0.11, "C14": -0.11, "C16": -0.11, "C18": -0.08, "C20": -0.09, "C22": 0.06, "C25": 0.06, "C28": -0.08, "C30": -0.09, "C32": 0.05, "C35": 0.06}, "work_function_eV": {"the_layer_alone": 3.48, "with_it": 3.25}, "wavenumbers_cm-1": "855i 23 25 38 39 51 72 103 126 140 169 179 211 237 242 245 274 283 318 326 343 386 391 426 471 476 483 506 574 584 624 633 678 687 739 763 768 791 806 810 814 823 842 856 864 869 878 893 909 948 959 966 983 984 995 999 1025 1028 1055 1059 1070 1074 1139 1157 1168 1182 1193 1218 1220 1228 1279 1281 1285 1311 1312 1336 1343 1345 1348 1364 1376 1413 1421 1427 1437 1439 1442 1444 1450 1466 1489 2881 2886 2932 2942 2949 2953 2955 2958 2977 2983 2994 3000 3004 3005 3021 3026 3089 3115 3125 3137", "to_the_nearest_spectators_Å": ["H4–H(l) 2.00", "H4–H(l) 2.20", "C14–H(l) 2.28"], "structure_Å": "Rh1 0.00 0.00 5.06; C2 -3.09 0.24 3.15; H3 -3.01 -0.01 4.21; H4 -4.07 -0.11 2.79; H5 -3.08 1.34 3.04; C6 -1.95 -0.41 2.38; H7 -2.02 -1.51 2.44; H8 -2.09 0.47 1.12; C9 -0.61 0.01 2.83; C10 0.53 -0.84 3.09; H11 0.55 -1.92 2.93; C12 1.65 -0.04 3.50; H13 2.65 -0.39 3.75; C14 1.19 1.30 3.60; H15 1.77 2.15 3.94; C16 -0.20 1.33 3.20; H17 -0.82 2.22 3.16; C18 -0.88 -1.71 5.93; H19 -1.01 -2.48 5.15; C20 0.44 -1.54 6.44; H21 1.22 -2.18 6.01; C22 0.71 -1.05 7.86; H23 -0.12 -1.35 8.52; H24 1.61 -1.56 8.26; C25 0.93 0.47 7.90; H26 0.67 0.88 8.90; H27 2.00 0.68 7.75; C28 0.16 1.18 6.81; H29 0.56 2.17 6.54; C30 -1.22 0.96 6.51; H31 -1.75 1.79 6.02; C32 -2.10 0.02 7.32; H33 -1.75 -0.02 8.36; H34 -3.12 0.43 7.36; C35 -2.14 -1.39 6.71; H36 -2.32 -2.16 7.48; H37 -2.99 -1.47 6.01; Rh(s) -2.29 -0.88 0.08; Rh(s) -2.85 1.81 -0.11; H(l) -4.58 -1.48 1.42; H(l) -5.02 1.37 1.48; H(l) 2.27 1.45 1.61"}}, "notes": ["Rh(EtCp)(cod)* is bound differently on the clean face (Rh to 5 Rh; C to 1 Rh (×5)), so the two faces' values are of unlike states.", "The two faces' tops are bound in unlike ways, so their difference includes a change of path.", "In RPBE the reactant lies above the free molecule at this structure, so barriers and rates from that state mean little there."], "doubts": ["The barrier to getting through the layer from the gas has no estimate here, and may be what limits this step.", "Some of these results are doubtful; see the notes after them."], "notes_on_the_results": {"doubts": ["Rh(EtCp)(cod)* on the clean face has a ring that lies on the slab, and holds its Rh by only one carbon, so it's well on the way to splitting.", "In rev-vdW-DF2 1 of 5 starts of Rh(EtCp)(cod)* on the clean face didn't stay as they were. The lowest of those became Rh(cod)* + (EtCp)*, 1.08 eV below the given state, which may be short-lived."]}, "run_times": ["a search for a fragment's layers with the learned potential PET-MAD (200 atoms): 6,459 s on 16 vCPUs (Intel Xeon).", "anneals by molecular dynamics, and relaxations with a learned potential, and not DFT (148 atoms): 104 s on one shared H100.", "relaxations with a learned potential, and not DFT (148 atoms): 1 s on one shared H100.", "rev-vdW-DF2 relaxation of a slab in our DFT code, 4 runs (148 atoms): 178 to 219 s each on 16 vCPUs (AMD EPYC).", "rev-vdW-DF2 single point on a slab in our DFT code, with a search for lower electronic states, 4 runs (148 to 185 atoms): 140 to 3,050 s each on 16 vCPUs (AMD EPYC, Intel Xeon).", "a search for a fragment's poses with the learned potential PET-MAD (157 atoms): 3,440 s on 16 vCPUs (AMD EPYC).", "a search for a step's saddles with the learned potential PET-MAD, 2 runs (157 to 185 atoms): 2,770 to 4,344 s each on 16 vCPUs (Intel Xeon).", "a search for a fragment's poses among spectators with the learned potential PET-MAD (185 atoms): 3,024 s on 16 vCPUs (Intel Xeon).", "rev-vdW-DF2 search for a saddle and its ends in our DFT code, with the learned potential PET-MAD choosing the steps (185 atoms): 16,021 s on 16 vCPUs (Intel Xeon).", "r²SCAN+rVV10 single point on a slab in our DFT code, with a search for lower electronic states, 2 runs (148 to 185 atoms): 606 to 722 s each on 16 vCPUs (Intel Xeon).", "optB88-vdW single point on a slab in our DFT code, with a search for lower electronic states, 2 runs (148 to 185 atoms): 209 to 232 s each on 16 vCPUs (Intel Xeon).", "RPBE single point on a slab in our DFT code, with a search for lower electronic states, 2 runs (148 to 185 atoms): 147 to 284 s each on 16 vCPUs (Intel Xeon).", "rev-vdW-DF2 force constants of an adsorbate by finite differences in our DFT code, 7 runs (185 atoms): 2,363 to 6,785 s each on 16 vCPUs (AMD EPYC, Intel Xeon)."]}